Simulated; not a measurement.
{"material": "YRh2B2C", "space_group": "I4/mmm (139)", "method": "Plane-wave PAW DFT in our DFT code, on a perfect, fully ordered crystal, which may really be disordered, or stable only at another pressure or temperature. The main method, r²SCAN, relaxed it at 0 K within its space group, and searched its primitive cell for a lower electronic or magnetic state. Its Fermi surface is in r²SCAN, PBEsol, LAK (the meta-GGA of Lebeda, Aschebrock and Kümmel), HSE06 and r²SCAN with spin–orbit coupling, all from that structure and any moments, with no further search. Spin–orbit coupling is left out unless it's named. The interpolated bands were cut into sheets at a row of energies, for a thermal mean at 295 K, and Chambers's formula was summed over the electrons' semiclassical orbits on them, without magnetic breakdown. Except in any section on phonons, the scattering isn't calculated. Every state is assumed to have either the same mean free path λ or the same relaxation time, whose size then cancels from the weak-field Hall coefficient.", "definitions": "The Hall tensor R is that of E = (R B) × J, and is negative for electrons. Its mean is a third of its trace. The Hall density is 1/|eR|, from that mean, and counts the carriers only for a single round pocket. ρλ is the resistivity times an equal path, and its mean is that of the mean conductivity. The Hall mobility is the size of the mean R over the mean resistivity, so in an anisotropic metal it mixes directions. It's left out where the anisotropy is extreme, or puts it above the mobility for every choice of axes. The ballistic conductance is per area of the named plane. x lies along a, y in the plane of a and b, and z at right angles to both.", "tests": "Our tests, as shares of a Hall tensor's largest component (or of 0.5e-10 m³/C, if that is more), for assumed scattering: in the main method, finer meshes and sheets moved about 4,000 metals' tensors at 0 K by a median 0.3%, about one in 100 by over 10%, and the worst by 56%. Our own sum over the triangles stands in for the orbits where the usual sheets failed, where ρλ differs over tenfold between directions, or where the tensors at 0 and 295 K lie very far apart. In PBEsol, VASP with BoltzTraP2 repeated 131 cells of up to 8 atoms within a median 2.5% for equal paths and 5% for equal times, though a tenth were over about 20% off, and the worst 73%. The finer settings moved the mean transverse magnetoresistance at 100 T nm by a median 0.3% of itself and up to 20%, where it's over 0.001%. HSE06's k-mesh is twice as coarse as the others', and neither it nor the phonons' meshes were tested.", "lab_check": "Our Hall coefficients missed their lab check, which was fixed beforehand for equal paths. In 15 nonmagnetic compounds at room temperature, two of them silicides and none an aluminide, the main method's differed from the measured ones by a median 59%, with one sign wrong, and 5 of 14 elements' signs were wrong too. For equal times the compounds' differed by 57%, with no sign wrong. With the phonons' own scattering they differed by 39%, with no sign wrong, in the 14 that gave a value. Most of the measurements are of films or were read off figures, and three doubtful ones were left out. Other studies of three of our worst misses, which we looked for only afterwards, differ from those used by up to tenfold and lie nearer to ours, so these figures may overstate our errors up to twofold.", "doubts": ["Some of these results are doubtful; see the notes after them."], "with_the_phonons'_scattering": "Its phonons weren't calculated, so its stability is unchecked too.", "Hall_coefficient_at_295_K_for_assumed_scattering_1e-10_m3_C": {"r²SCAN": {"equal_mean_free_paths": {"field along a": 2.39, "field along c": 3.11, "mean": 2.63}, "equal_relaxation_times": {"field along a": 1.76, "field along c": 1.3, "mean": 1.61}}, "PBEsol": {"equal_mean_free_paths": {"field along a": 2.5, "field along c": 3.03, "mean": 2.68}, "equal_relaxation_times": {"field along a": 2.0, "field along c": 1.05, "mean": 1.69}}, "LAK": {"equal_mean_free_paths": {"field along a": 2.31, "field along c": 3.25, "mean": 2.63}, "equal_relaxation_times": {"field along a": 1.6, "field along c": 1.38, "mean": 1.53}}, "HSE06": {"equal_mean_free_paths": {"field along a": 2.33, "field along c": 2.09, "mean": 2.25}, "equal_relaxation_times": {"field along a": 1.4, "field along c": 1.33, "mean": 1.38}}, "r²SCAN with spin–orbit coupling": {"equal_mean_free_paths": {"field along a": 3.14, "field along c": 3.4, "mean": 3.23}, "equal_relaxation_times": {"field along a": 2.2, "field along c": 1.65, "mean": 2.02}}}, "its_mean_for_equal_paths": {"sign": "All 5 methods with a value have it positive, though they share that assumption.", "range_across_methods_1e-10_m3_C": 0.98, "as_percent_of_their_mean_size": 37.0}, "from_that_mean": {"r²SCAN": {"sign": "as of holes", "Hall_density_1e22_per_cm3": 2.38, "Hall_density_per_atom": 0.291, "Hall_mobility_for_each_nm_of_path_cm2_V_s": 1.96}, "PBEsol": {"sign": "as of holes", "Hall_density_1e22_per_cm3": 2.33, "Hall_density_per_atom": 0.286, "Hall_mobility_for_each_nm_of_path_cm2_V_s": 2.06}, "LAK": {"sign": "as of holes", "Hall_density_1e22_per_cm3": 2.38, "Hall_density_per_atom": 0.291, "Hall_mobility_for_each_nm_of_path_cm2_V_s": 1.89}, "HSE06": {"sign": "as of holes", "Hall_density_1e22_per_cm3": 2.77, "Hall_density_per_atom": 0.339, "Hall_mobility_for_each_nm_of_path_cm2_V_s": 1.51}, "r²SCAN with spin–orbit coupling": {"sign": "as of holes", "Hall_density_1e22_per_cm3": 1.94, "Hall_density_per_atom": 0.237, "Hall_mobility_for_each_nm_of_path_cm2_V_s": 2.31}}, "by_band_in_r²SCAN_for_equal_paths": {"about": "The bands near the Fermi level, upwards in energy, but for those with next to no part. Two that a screw axis sticks together on a face of the zone count as one.", "bands": [{"percent_of_the_conductivity": 9.4, "part_of_the_mean_Hall_coefficient_1e-10_m3_C": 0.519}, {"percent_of_the_conductivity": 34.1, "part_of_the_mean_Hall_coefficient_1e-10_m3_C": 1.11}, {"percent_of_the_conductivity": 54.5, "part_of_the_mean_Hall_coefficient_1e-10_m3_C": 1.75}, {"percent_of_the_conductivity": 2.0, "part_of_the_mean_Hall_coefficient_1e-10_m3_C": -0.76}]}, "magnetoresistance": {"about": "The rise of the resistivity in a field, in % and to no finer than 0.001, for equal paths. It depends only on the field times the path. A mean is over fields and currents along x, y and z. These values have no lab check.", "transverse_mean": {"r²SCAN": {"100 T nm": 1.0, "1000 T nm": 24.0}, "PBEsol": {"100 T nm": 0.92, "1000 T nm": 22.0}, "LAK": {"100 T nm": 1.1, "1000 T nm": 24.0}, "HSE06": {"100 T nm": 0.9, "1000 T nm": 22.0}, "r²SCAN with spin–orbit coupling": {"100 T nm": 0.76, "1000 T nm": 21.0}}, "longitudinal_mean": {"r²SCAN": {"100 T nm": 0.36, "1000 T nm": 9.0}, "PBEsol": {"100 T nm": 0.33, "1000 T nm": 8.8}, "LAK": {"100 T nm": 0.36, "1000 T nm": 9.0}, "HSE06": {"100 T nm": 0.25, "1000 T nm": 7.8}, "r²SCAN with spin–orbit coupling": {"100 T nm": 0.24, "1000 T nm": 8.5}}, "in_r²SCAN_at_100_T_nm": {"field along x": {"current along x": 0.46, "current along y": 0.84, "current along z": 1.6}, "field along y": {"current along x": 0.84, "current along y": 0.46, "current along z": 1.6}, "field along z": {"current along x": 0.66, "current along y": 0.66, "current along z": 0.16}}}, "Fermi_surface": {"r²SCAN": {"rho_lambda_1e-16_ohm_m2": {"along a": 12.6, "along c": 15.4, "mean": 13.4}, "mean_speed_1e5_m_s": 6.04, "ballistic_conductance_1e15_S_m2": {"(001)": 0.511, "(100)": 0.574, "(110)": 0.593, "(101)": 0.563, "(111)": 0.584}}, "PBEsol": {"rho_lambda_1e-16_ohm_m2": {"along a": 12.5, "along c": 14.1, "mean": 13.0}, "mean_speed_1e5_m_s": 5.71, "ballistic_conductance_1e15_S_m2": {"(001)": 0.54, "(100)": 0.585, "(110)": 0.603, "(101)": 0.577, "(111)": 0.595}}, "LAK": {"rho_lambda_1e-16_ohm_m2": {"along a": 13.1, "along c": 15.9, "mean": 13.9}, "mean_speed_1e5_m_s": 6.1, "ballistic_conductance_1e15_S_m2": {"(001)": 0.499, "(100)": 0.554, "(110)": 0.576, "(101)": 0.544, "(111)": 0.567}}, "HSE06": {"rho_lambda_1e-16_ohm_m2": {"along a": 14.4, "along c": 16.1, "mean": 14.9}, "mean_speed_1e5_m_s": 7.6, "ballistic_conductance_1e15_S_m2": {"(001)": 0.493, "(100)": 0.506, "(110)": 0.533, "(101)": 0.499, "(111)": 0.525}}, "r²SCAN with spin–orbit coupling": {"rho_lambda_1e-16_ohm_m2": {"along a": 13.2, "along c": 15.8, "mean": 14.0}, "mean_speed_1e5_m_s": 5.94, "ballistic_conductance_1e15_S_m2": {"(001)": 0.503, "(100)": 0.549, "(110)": 0.573, "(101)": 0.539, "(111)": 0.563}}}, "at_0_K": {"Hall_coefficient_1e-10_m3_C": {"r²SCAN": {"equal_mean_free_paths": {"field along a": 2.38, "field along c": 3.0, "mean": 2.59}, "equal_relaxation_times": {"field along a": 1.83, "field along c": 1.5, "mean": 1.72}}}, "largest_change_of_a_component_with_finer_meshes_and_sheets_in_r²SCAN": {"equal_mean_free_paths": {"1e-10_m3_C": 0.003, "percent_of_the_largest_component": 0.1}, "equal_relaxation_times": {"1e-10_m3_C": 0.003, "percent_of_the_largest_component": 0.2}}}, "copper_calculated_likewise": {"Hall_coefficient_at_295_K_1e-10_m3_C": {"with_the_phonons'_scattering": {"r²SCAN": -0.399, "PBEsol": -0.389, "RPBE": -0.477}, "equal_mean_free_paths": {"r²SCAN": -0.357, "PBEsol": -0.358, "LAK": -0.35, "HSE06": -0.375}, "equal_relaxation_times": {"r²SCAN": -0.452, "PBEsol": -0.453, "LAK": -0.444, "HSE06": -0.472}}, "transverse_magnetoresistance_at_100_T_nm_percent": {"r²SCAN": 0.027, "PBEsol": 0.027, "LAK": 0.027, "HSE06": 0.028}}, "structure_in_r²SCAN": {"conventional_cell": {"lengths_A": [3.7663, 3.7663, 10.3575], "angles_deg": [90.0, 90.0, 90.0]}, "primitive_vectors_A": [[-1.8831, 1.8831, 5.1788], [1.8831, -1.8831, 5.1788], [1.8831, 1.8831, -5.1788]], "fractional_sites": [["Y", 0.0, 0.0, 0.0], ["Rh", 0.75, 0.25, 0.5], ["Rh", 0.25, 0.75, 0.5], ["B", 0.3557, 0.3557, 0.0], ["B", 0.6443, 0.6443, 0.0], ["C", 0.5, 0.5, 0.0]]}, "notes_on_the_results": {"doubts": ["In HSE06 the program warned of a possible lower state, with a gap or unpaired spins, though true metals can get that warning too. None was searched for."]}, "run_times": ["r²SCAN relaxation of the crystal, with a search for lower electronic states, in our DFT code (6 atoms): 205 s on 32 vCPUs (AMD EPYC).", "r²SCAN Fermi sheets at 295 K, with their orbits in a magnetic field, in our DFT code (6 atoms): 496 s on 16 vCPUs (Intel Xeon).", "r²SCAN Fermi sheets at 0 K, with their orbits in a magnetic field, in our DFT code, 2 runs (6 atoms): 54 to 113 s each on 16 vCPUs (Intel Xeon).", "PBEsol Fermi sheets at 295 K, with their orbits in a magnetic field, in our DFT code (6 atoms): 194 s on 16 vCPUs (Intel Xeon).", "LAK Fermi sheets at 295 K, with their orbits in a magnetic field, in our DFT code (6 atoms): 166 s on 16 vCPUs (AMD EPYC).", "HSE06 Fermi sheets at 295 K, with their orbits in a magnetic field, in our DFT code (6 atoms): 170 s on 16 vCPUs (AMD EPYC).", "r²SCAN with spin–orbit coupling Fermi sheets at 295 K, with their orbits in a magnetic field, in our DFT code (6 atoms): 296 s on 16 vCPUs (Intel Xeon)."]}